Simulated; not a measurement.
{"formula": "Ti6AuSb", "space_group": "Pm-3", "property": "electric field gradients and quadrupole couplings", "method": {"name": "r²SCAN", "program": "dft", "known_error": "In our tests on 74 crystals, none a known magnet or with a U, 83 quadrupole couplings lay typically 10% from the measured ones, but small ones can be far off, and in four salts with nearly degenerate d orbitals Fe's Mössbauer splittings were mostly 1.6 to 3 times too large."}, "notes": ["The gradients are for atoms at rest. Vzz is the tensor's principal value of largest size. A coupling is the size of eQVzz/h, for the isotope's tabulated quadrupole moment Q (Stone, IAEA, INDC(NDS)-0833, 2021).", "Spin–orbit coupling is left out, which can move the gradients at and beside Au and Sb. In our tests it moved some heavy elements' by next to nothing, and Bi's in Bi₂Se₃ by over half.", "The gradients are those of the magnetic state, whose order, uneven filling of the orbitals or slight distortion can give a site a gradient or an asymmetry that the structure's symmetry forbids. Where it makes a site's atoms differ, the largest is given. An NQR line leaves out the hyperfine field of that order, which would split it."], "caution": "Some of these results are doubtful; see the notes after them.", "structure": {"cell": {"a": 5.142}, "sites": [["Ti", "6f", 0.2431, 0, 0.5], ["Au", "1a", 0, 0, 0], ["Sb", "1b", 0.5, 0.5, 0.5]], "relaxed_in": "r²SCAN", "starting_structure": "a calculated one from the Open Quantum Materials Database"}, "values": {"sites": {"Ti": {"Vzz_1e21_V_per_m2": -2.72, "asymmetry": 0.11, "Vzz_axis": "along ⟨100⟩", "isotope": "49Ti", "quadrupole_coupling_size_MHz": 16.3, "highest_NQR_line_MHz": 3.48}, "Au": {"Vzz_1e21_V_per_m2": null}, "Sb": {"Vzz_1e21_V_per_m2": -0.12, "asymmetry": 0.0, "isotope": "121Sb", "quadrupole_coupling_size_MHz": 1.53, "highest_NQR_line_MHz": 0.458}}}, "ground_state": {"method": "r²SCAN", "program": "dft", "energy_above_hull_meV_per_atom": 1, "magnetic_order": "antiferromagnetic", "kind_of_order_is_decided_in_this_method": false}, "notes_on_the_results": {"notes": ["In 10²¹ V/m², Vzz comes out as −0.38 (asymmetry 0.00) at Au. That isn't given as a value, since this run lacks the harder PAW data that we use for that element.", "Among the atoms of Ti, Vzz lies along 3 different directions.", "At Sb, a coarser mesh of k-points may change the gradient by up to a quarter, or by 0.04 × 10²¹ V/m² where it is small.", "The remaining notes are on the crystal's structure and ground state.", "The magnetic order is undecided, since the lowest states are too close to rank with confidence. Only some starts reach its moments, and DFT often gives such a metal moments that the real one lacks, so this one's may not be real."]}, "run_times": {"this_property": ["r²SCAN single point with electric field gradients, 2 runs (16 atoms, spin-polarised): 37 s (7×7×7 k-mesh) and 68 s (9×9×9 k-mesh) on 16 vCPUs (AMD EPYC)."]}}